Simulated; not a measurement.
{"formula": "Fe5Co", "space_group": "Cmmm", "property": "plasma frequency and Fermi velocity", "method": {"name": "r²SCAN", "program": "The DFT code and BoltzTraP2 26.3.1", "known_error": "In our tests on 28 metals, its plasma frequencies missed the measured ones by 13% in the median and were mostly too high, most of all in the magnets Fe and FeSn, at 1.7 and 2.6 times the measured."}, "notes": ["BoltzTraP2 interpolated the bands from 1210 irreducible k-points. The sums over the Fermi surface are at 300 K, without spin–orbit coupling. The plasma frequency is Drude's, unscreened. All electrons are taken to have one mean free path λ, which isn't calculated. Correlations that make electrons heavier are left out.", "These are the figures of the magnetic order that is given, and can change much with that order.", "The remaining notes are on the crystal's structure and ground state.", "r²SCAN puts the magnetic metals Cr, Fe and Co too low in energy beside many of their compounds, so one that has been made can seem unstable, most of all where that element is among its competing phases.", "r²SCAN can give a metal moments that are too large, or that the real one lacks, and can choose the wrong order."], "values": {"plasma_frequency_eV": 6.31, "rms_fermi_velocity_1e5_m_per_s": 5.64, "resistivity_times_mean_free_path_1e-16_ohm_m2": 9.34, "lowest_plasma_frequency_eV": 6.14, "highest_plasma_frequency_eV": 6.62, "resistivity_times_mean_free_path_along_best_axis_1e-16_ohm_m2": 7.95, "resistivity_times_mean_free_path_along_worst_axis_1e-16_ohm_m2": 10.2, "spin_polarisation_of_current_percent": 59}, "structure": {"cell": {"a": 4.028, "b": 12.098, "c": 2.844}, "sites": [["Fe", "2a", 0, 0, 0], ["Fe", "4i", 0, 0.3358, 0], ["Fe", "4j", 0, 0.168, 0.5], ["Co", "2c", 0.5, 0, 0.5]], "relaxed_in": "r²SCAN", "starting_structure": "a calculated one from the Alexandria database"}, "ground_state": {"method": "r²SCAN", "program": "dft", "energy_above_hull_meV_per_atom": 5, "magnetic_order": "ferromagnetic"}, "notes_on_the_results": {"notes": ["The plasma frequency is 6.62 eV along c, 6.17 along b and 6.14 along a, with a root mean square of 6.31.", "The resistivity times λ is 7.95 × 10⁻¹⁶ Ω m² along c, 10.2 along b and 10.2 along a, with a harmonic mean of 9.34.", "The mean plasma frequency is 5.62 eV for the majority spin and 2.87 eV for the minority spin, which add in squares. In these sums the two spins have 0.13 and 0.43 states per eV and atom, with root-mean-square velocities of 10.6 and 2.91 × 10⁵ m/s. With one relaxation time, the current's spin polarisation is 59%, in favour of the majority spin."]}, "run_times": {"this_property": ["r²SCAN single point with band energies, 7 runs (6 atoms, 1,152 k-points, spin-polarised): from 12 s (bands at 190 k-points) to 22 s (bands at 404 k-points) on 16 vCPUs (AMD EPYC), summing to 2.0 min.", "BoltzTraP2, band interpolation and Boltzmann transport, 3 runs (6 atoms, 13 bands): from 24 s (456 irreducible k-points) to 35 s (1,210 irreducible k-points) on 4 vCPUs (AMD EPYC), summing to 84 s.", "Together these used 38 vCPU-minutes."]}}